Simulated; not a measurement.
{"formula": "BeGaVO4", "space_group": "Cmcm", "property": "refractive index and optical absorption", "method": {"name": "r²SCAN+U by independent particles, moved to HSE06's gap, without excitons, local fields, phonons or spin–orbit coupling", "program": "dft", "known_error": "We have no test on magnets, and in our tests on 54 other crystals with direct gaps over 1.2 eV, it missed the refractive index measured below the gap by 3% on average."}, "notes": ["In a magnet one shift for all transitions is crude, and those within an ion's own shell, which colour many such crystals, are missing.", "The onsets share the error of HSE06's gap. In our tests on seven magnetic oxides of Ti or V, HSE06's gap was 0.9 to 2.2 eV wider than the measured one.", "The remaining notes are on the crystal's structure and ground state.", "In our tests on oxides, the gap in r²SCAN with a U missed measured ones by 0.5 eV on average, and was about as often too wide as too narrow.", "r²SCAN+U can choose the wrong magnetic order, or give one to a crystal that really has none."], "caution": "Some of these results are doubtful; see the notes after them.", "structure": {"cell": {"a": 5.515, "b": 8.251, "c": 5.801}, "sites": [["Be", "4c", 0, 0.346, 0.25], ["Ga", "4c", 0, 0.6536, 0.25], ["V", "4a", 0, 0, 0], ["O", "8f", 0, 0.2368, 0.0228], ["O", "8g", 0.2332, 0.4846, 0.25]], "relaxed_in": "r²SCAN+U (U = 1 eV on V)", "starting_structure": "a calculated one from the Alexandria database"}, "values": {"refractive_index_at_long_wavelengths": 1.95, "electronic_permittivity": 3.8, "refractive_index_at_589_nm": 1.99, "refractive_index_at_589_nm_by_polarisation": {"along a": 1.91, "along b": 2.07, "along c": 1.98}, "birefringence_at_long_wavelengths": 0.14, "birefringence_at_589_nm": 0.156, "abbe_number": 35, "onset_of_direct_absorption_at_1_per_μm_eV": 3.57, "onset_above_band_gap_eV": 0.2, "onset_of_direct_absorption_at_10_per_μm_eV": 4.95, "direct_absorption_at_589_nm_per_μm": 0, "efficiency_of_an_ideal_solar_cell_0.5_μm_thick_by_direct_absorption_percent": 0.9}, "ground_state": {"method": "r²SCAN+U", "program": "dft", "energy_above_hull_meV_per_atom": 60, "magnetic_order": "antiferromagnetic"}, "notes_on_the_results": {"notes": ["Every transition is moved up by 1.69 eV, which makes the least direct gap 3.49 eV, as in HSE06. The band gap in HSE06 is 3.37 eV, and without phonons nothing is absorbed between the two.", "The transition across r²SCAN+U's least direct gap is forbidden or nearly so: its Kane energy 2|p|²/m is under 0.01 eV. The first transition at that point whose mean Kane energy is 1 eV or more lies 2.66 eV higher.", "Some polarisation reaches 1 per μm at 3.55 eV, and at 3.63 eV all of them do, a spread of 0.08 eV. By axis, it is first reached at 3.62 eV along a, 3.55 eV along b and 3.62 eV along c.", "Up to 10 eV, the mean ε₂, smoothed by 0.1 eV, has peaks of 0.32 at 3.8 eV, 2.9 at 5.8 eV and 5.3 at 9.3 eV.", "The order of its spins splits polarisations that the given structure makes alike, so the spread of the onsets is unsure, and the birefringence may owe something to that order."]}, "run_times": {"this_property": ["HSE06 single point with band energies (28 atoms, 30 k-points, bands at 10 k-points, spin-polarised): 5.7 min on 16 vCPUs (Intel Xeon).", "r²SCAN+U single point with independent-particle optics (28 atoms, 144 k-points, 72-point k-mesh for the optics, 190 bands, k·p interpolation between the k-points, spin-polarised): 86 s on 16 vCPUs (Intel Xeon).", "r²SCAN+U single point with independent-particle optics (28 atoms, 144 k-points, 1 k-point for the optics, 57 empty bands, spin-polarised): 46 s on 16 vCPUs (Intel Xeon).", "Together these used 2.1 vCPU-hours."]}}